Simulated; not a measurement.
{"formula": "ScNi2Al5", "space_group": "Immm", "property": "optical response and colour of a metal", "method": {"name": "r²SCAN", "program": "dft", "known_error": "In our tests on 21 metals, its reflectance near 633 nm missed the measured one by 4 percentage points in the median, but by 19 to 28 in copper, TiN and AuAl₂, and in an earlier test by 38 in VN."}, "notes": ["The spectrum is that of independent particles, without local fields or spin–orbit coupling. The free electrons' damping isn't calculated, but taken as 0.1 eV. The transitions between bands are smeared by 0.1 eV, and their lifetimes, which would smooth peaks and dips, are left out.", "A reflectance is a flat surface's at normal incidence, and the colour is that of its mirror reflection in daylight. They and ε are means over polarisations. The film is free-standing and has that mean ε, and the sunlight is AM1.5G. The sphere is far smaller than the wavelength, and a value for a range is a mean over photon energy.", "The lowest plasmon is taken as the first energy at which ε₁ rises through zero with an ε₂ under 2, or under 5 if that zero is sharp. The strongest peak of energy loss can lie far higher. Over 8 eV ε₁ often grazes zero, so the plasmon can be many eV wide, and another zero could have counted. Its energy hasn't been tested against measurement."], "caution": "The crystal's structure or ground state is in some doubt; see the notes after the results.", "structure": {"cell": {"a": 3.801, "b": 7.126, "c": 9.151}, "sites": [["Sc", "2a", 0, 0, 0], ["Ni", "4j", 0.5, 0, 0.2473], ["Al", "2d", 0.5, 0, 0.5], ["Al", "8l", 0, 0.189, 0.3428]], "relaxed_in": "r²SCAN", "starting_structure": "a calculated one from the Alexandria database"}, "values": {"unscreened_plasma_energy_of_free_electrons_eV": 4.97, "least_unscreened_plasma_energy_over_polarisations_eV": 4.86, "polarisation_of_plasmon_and_onset": "none, as they are those of the mean ε", "lowest_plasmon_eV": 15.98, "interband_onset_eV": null, "reflectance_percent": {"450 nm": 56, "550 nm": 62, "633 nm": 61, "650 nm": 61}, "permittivity_at_633_nm": {"ε1": -1.4, "ε2": 32}, "interband_ε2": {"0.5 eV": 38, "0.75 eV": 32, "1 eV": 33, "1.25 eV": 27, "1.5 eV": 29, "2 eV": 31, "3 eV": 15, "5 eV": 7.7}, "plasmonic_quality_−ε1/ε2_at_633_nm": 0.04, "colour_CIELAB": {"L*": 83, "a*": -1, "b*": 5, "C*": 5}, "sunlight_absorbed_by_an_opaque_piece_percent": 39, "daylight_through_a_10_nm_film_percent": 17, "width_of_hyperbolic_range_eV": 0.0, "absorption_of_a_small_sphere_in_water_um2_per_um3": {"400 to 700 nm": 13, "700 to 1350 nm": 4.5}, "mean_interband_ε2_from_800_to_2500_nm": 31}, "ground_state": {"method": "r²SCAN", "program": "dft", "energy_above_hull_meV_per_atom": 92, "magnetic_order": "none"}, "notes_on_the_results": {"notes": ["The free electrons' plasma energy is 4.97 eV (5.2 along a, 4.9 along b and 4.9 along c). The mean ε₁ first rises through zero at 1.22 eV, but with an ε₂ of 29 that is too damped to count as a plasmon. The lowest zero that is sharp, or has little loss, is the plasmon at 15.98 eV.", "The mean ε₂ of the transitions between bands is already over 1 at 0.3 eV, the lowest energy that is looked at, so no onset is given. A clear window, in which it stays under 1 just above the plasmon, is looked for only where the plasmon lies under 5 eV.", "At 633 nm, by axis, ε is −1.7 + 28i along a, −3.2 + 39i along b and 0.72 + 28i along c. Depending on the polarisation, it reflects 60% along a, 65% along b and 59% along c, a contrast of 6 points.", "The absorption of a small sphere of it in water has no strong, clear peak between 0.5 and 5 eV, but rises to 66 μm² per μm³ by 5 eV. The sphere's plasmon needs ε₁ near −3.5 and a small ε₂.", "From 0.88 eV to 1.29 eV, ε₁ is negative for one polarisation and positive for another, and that is the widest of several such stretches. But to count as hyperbolic it has to be larger in size than ε₂ in both, and no such range is 0.05 eV wide. Within that stretch it comes nearest at 1.20 eV, where ε is −4.2 + 27i along a, 4.6 + 34i along b and −2.4 + 27i along c.", "The remaining notes are on the crystal's structure and ground state.", "Another structure of this formula, one from Alexandria in space group I4/mmm, lies 60 meV per atom below the crystal."]}, "run_times": {"this_property": ["r²SCAN single point with independent-particle optics (8 atoms, 540 k-points, 270-point k-mesh for the optics, 85 bands, k·p interpolation between the k-points): 94 s on 4 vCPUs (Intel Xeon)."]}}